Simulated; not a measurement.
{"formula": "PbMgSi2O6", "space_group": "C2/c", "property": "refractive index and optical absorption", "method": {"name": "r²SCAN with spin–orbit coupling, by independent particles, with the shift that would give HSE06's gap without the coupling, and without excitons, local fields or phonons", "program": "dft", "known_error": "In our tests it missed 15 measured gaps of compounds of Tl, Pb or Bi by 0.4 eV on average, mostly too low, and eight refractive indices were 4% too high."}, "notes": ["Each transition is smeared by 0.1 eV, which limits how well an onset is placed.", "The remaining notes are on the crystal's structure and ground state.", "The gap in r²SCAN is typically 20 to 30% too narrow, by our tests.", "With spin–orbit coupling a gap in r²SCAN is usually too narrow, so it needn't be nearer the real one than the gap without."], "values": {"refractive_index_at_long_wavelengths": 1.86, "electronic_permittivity": 3.46, "refractive_index_at_589_nm": 1.89, "refractive_index_at_589_nm_by_polarisation": {"at 22° from a": 1.86, "along b": 1.88, "at 37° from c": 1.94}, "birefringence_at_long_wavelengths": 0.066, "birefringence_at_589_nm": 0.073, "abbe_number": 36, "onset_of_direct_absorption_at_1_per_μm_eV": 4.81, "onset_above_band_gap_eV": 0.01, "onset_of_direct_absorption_at_10_per_μm_eV": 5.28, "direct_absorption_at_589_nm_per_μm": 0, "efficiency_of_an_ideal_solar_cell_0.5_μm_thick_by_direct_absorption_percent": 0.0}, "structure": {"cell": {"a": 9.913, "b": 9.239, "c": 5.342, "beta": 105.07}, "sites": [["Pb", "4e", 0, 0.2072, 0.25], ["Mg", "4e", 0, 0.5957, 0.25], ["Si", "8f", 0.2179, 0.0897, 0.7859], ["O", "8f", 0.1129, 0.4204, 0.135], ["O", "8f", 0.1452, 0.2442, 0.7117], ["O", "8f", 0.1619, 0.0144, 0.0224]], "relaxed_in": "r²SCAN", "starting_structure": "a calculated one from the Alexandria database"}, "ground_state": {"method": "r²SCAN", "program": "dft", "energy_above_hull_meV_per_atom": 12, "magnetic_order": "none"}, "notes_on_the_results": {"notes": ["Every transition is moved up by 0.78 eV, which without the coupling would make the least direct gap 5.16 eV, as in HSE06. The coupling narrows r²SCAN's least direct gap by 0.37 eV, to 4.02 eV, which the shift makes 4.79 eV. It narrows r²SCAN's band gap by 0.37 eV, and the same change turns the 5.16 eV in HSE06 into 4.79 eV.", "Some polarisation reaches 1 per μm at 4.79 eV, and at 5.12 eV all of them do, a spread of 0.33 eV. The first polarisation lies at 38° from a and the last along b, 90° apart.", "Up to 12 eV, the mean ε₂, smoothed by 0.1 eV, has peaks of 2.4 at 5.8 eV, 3.8 at 7.1 eV and 4.1 at 8.1 eV.", "Without the coupling, by the same functional and shift, absorption would reach 1 per μm at 5.20 eV, which is 0.04 eV above its band gap of 5.16 eV; the spread between polarisations would be 0.57 eV; the index at 589 nm would be 1.87; the Abbe number would be 41.4; a film's efficiency would be 0.0%."]}, "run_times": {"this_property": ["r²SCAN single point (20 atoms, 40 k-points): 29 s on 4 vCPUs (Intel Xeon).", "HSE06 single point with band energies (20 atoms, 24 k-points, bands at 4 k-points): 11 s on 16 vCPUs (AMD EPYC).", "r²SCAN+SOC single point with band energies (20 atoms, 40 k-points, with a search for the band edges over many further k-points): 31 s on 16 vCPUs (Intel Xeon).", "r²SCAN+SOC single point with independent-particle optics (20 atoms, 60 k-points, 1,620-point k-mesh for the optics, 244 bands): 19 min on 16 vCPUs (Intel Xeon).", "r²SCAN single point with independent-particle optics (20 atoms, 60 k-points, 1,620-point k-mesh for the optics, 122 bands): 2.0 min on 16 vCPUs (Intel Xeon).", "r²SCAN single point with independent-particle optics (20 atoms, 75 k-points, 122 bands, k·p interpolation between the k-points): 65 s on 4 vCPUs (Intel Xeon).", "Together these used 5.9 vCPU-hours."]}}